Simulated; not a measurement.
{"formula": "Fe2VSn", "space_group": "Fm-3m", "property": "a structure, formation energy and energy above competing phases from up to four learned potentials", "method": {"name": "a look by learned potentials, starting from the crystal as relaxed in r²SCAN", "program": "UPET 0.3.1; MACE 0.3.16; ASE 3.30", "run_in": "the learned potential PET-OMATPES", "as_run": ["Learned potentials relaxed the crystal again, with its symmetry kept, so the structure and all values here come from their relaxations and not from DFT's. They give no moments and no gap. This is PET-OMATPES's structure."], "in_general": "Up to four learned potentials, and not DFT, relax the crystal, its elements and its likeliest competing phases: PET-MAD 1.6 and PET-OMATPES, which learned r²SCAN, and PET-OMat and MACE-MPA-0, which learned PBE. The first that suits it gives the values. None has dispersion or tells magnetic orders apart. For nine in ten dense, nonmagnetic crystals, volume was within 1% of r²SCAN's, and energy above competing phases within 25 meV per atom. ASE relaxes each structure, and our own scripts compare their energies. A gas is taken as a solid, with a fixed correction to r²SCAN's gas in the potentials that learned that functional.", "caveats": ["In our tests against r²SCAN, PET-OMATPES's formation energies were typically 0.1 eV too high for each Fe (with a scatter of 0.15)."]}, "notes": ["potential | learned from | space group | volume (Å³ per atom) | formation energy (eV per atom) | height above the lowest mixture (meV per atom)", "In our tests against r²SCAN, PET-OMATPES's formation energies were typically 0.1 eV too high for each Fe (with a scatter of 0.15).", "Fixed settings of the potentials' relaxations of a crystal and its competing phases, unless a run says otherwise: BFGS moves the atoms and the cell together, in steps of up to 0.15 Å, until the forces are under 0.003 eV/Å or ten energies in a row lie within 0.04 meV per atom. It stops after 300 steps, or fewer in a cell of over 20 atoms, and has then settled only if its energy moved by under 2 meV per atom in the last fifth of those steps."], "caution": "Some of these results are doubtful; see the notes after them.", "values": {"volume_in_a_learned_potential_at_its_own_relaxed_structure_in_Å³_per_atom": 14.62, "formation_energy_in_a_learned_potential_at_its_own_relaxed_structures_in_eV_per_atom": 0.049, "energy_above_competing_phases_in_a_learned_potential_at_its_own_relaxed_structures_in_meV_per_atom": 132}, "structure": {"cell": {"a": 6.038}, "sites": [["Fe", "8c", 0.25, 0.25, 0.25], ["V", "4a", 0, 0, 0], ["Sn", "4b", 0.5, 0.5, 0.5]], "relaxed_in": "r²SCAN", "starting_structure": "a measured one from the Crystallography Open Database"}, "notes_on_the_results": {"notes": ["Learned potentials relaxed the crystal again, with its symmetry kept, so the structure and all values here come from their relaxations and not from DFT's. They give no moments and no gap. This is PET-OMATPES's structure.", "Relaxed Fe₂VSn: space group Fm-3m, 4 atoms in the primitive cell, 14.62 Å³ per atom, 7.99 g/cm³", "{\"group\": \"Fm-3m\", \"cell\": {\"a\": 6.161}, \"sites\": [[\"Fe\", \"8c\", 0.25, 0.25, 0.25], [\"V\", \"4a\", 0, 0, 0], [\"Sn\", \"4b\", 0.5, 0.5, 0.5]]}", "Neighbours: Fe has 4 Sn at 2.67 Å, 4 V at 2.67 Å and 6 Fe at 3.08 Å. V has 8 Fe at 2.67 Å and 6 Sn at 3.08 Å. Sn has 8 Fe at 2.67 Å and 6 V at 3.08 Å.", "PET-OMATPES | r²SCAN | Fm-3m | 14.62 | 0.049 | 132", "PET-OMat | PBE | Fm-3m | 13.42 | −0.006 | 98", "MACE-MPA-0 | PBE | Fm-3m | 13.28 | −0.010 | 66", "Each potential's energies are on its own scale. It relaxed the elements too, and the listed phases that were likeliest to compete: 10 compounds of other formulas. In PET-OMATPES the energy above these competing phases is 132 meV per atom, which is the height above the mixture.", "PET-MAD is left out, since it learned from calculations without spin. Given the above, the following numbers count as no result, and can be far off. PET-MAD gave a volume of 12.90 Å³ per atom, a formation energy of −0.276 eV per atom and a height of 5 meV per atom above the lowest mixture.", "The lowest mixture isn't listed, since one of its compounds is held out so that predictions can be checked on it.", "Relaxing the crystal took 7 steps in PET-OMATPES (from PET-OMat's result), 3 steps in PET-OMat and 3 steps in MACE-MPA-0."]}, "run_times": {"this_calculation": ["The learned potentials MACE-MPA-0, PET-MAD, PET-OMat and PET-OMATPES, relaxation in each, 16 runs: from 12 s (4 atoms) to 32 s (20 atoms) on 4 vCPUs, summing to 5.1 min."]}}